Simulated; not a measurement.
{"formula": "Ba6PdPt", "space_group": "P-31c", "property": "Bader charges", "method": {"name": "r²SCAN, with Bader's analysis of the density", "program": "our DFT code", "known_error": "In our tests on over 100 crystals, our DFT code's and VASP's mean charges of an element differed by 0.01 e in the median, and by about 0.3 e at most, in perchlorates, where our DFT code's match a calculation with all the electrons."}, "notes": ["A Bader charge is not an oxidation state: in a salt it's usually smaller, and in an alloy it also counts how the atoms share the space.", "Our own script averages the atoms' charges, and gives any maximum of the density on a bond between two like atoms of a non-metal or metalloid to those atoms.", "The values leave out spin–orbit coupling."], "caution": "Some of these results are doubtful; see the notes after them.", "structure": {"cell": {"a": 7.857, "c": 15.005}, "sites": [["Ba", "12i", 0.0109, 0.3308, 0.1236], ["Pd", "2c", "1/3", "2/3", 0.25], ["Pt", "2b", 0, 0, 0]], "relaxed_in": "r²SCAN", "starting_structure": "a calculated one from the Alexandria database"}, "values": {"mean_charges_e": null}, "ground_state": {"method": "r²SCAN", "program": "our DFT code", "energy_above_hull_meV_per_atom": 20, "magnetic_order": "ferromagnetic", "kind_of_order_is_decided_in_this_method": false}, "notes_on_the_results": {"notes": ["A run for this analysis departs from the ground state's: a moment differs by 0.63 μB. So one of the two isn't converged, or they are in different states. For that reason its figures, which follow, don't count as the crystal's values.", "Bader charges, in e, as each element's mean: Ba +0.65, Pd −1.87 and Pt −2.06.", "The atoms' regions have mean volumes, in Å³, of: Ba 50.3, Pd 49.6 and Pt 49.9.", "The remaining notes are on the crystal's structure and ground state.", "The magnetic order is undecided, since a rougher run with opposed spins, which are slight within the atomic spheres, ended near or below parallel spins and wasn't followed up. DFT often gives a metal weak moments that the real one lacks, so this one's may not be real."]}, "run_times": {"this_property": ["Our DFT code, r²SCAN single point with Bader charges (16 atoms, 150 k-points, spin-polarised): 5.7 min on 16 vCPUs (AMD EPYC)."]}}